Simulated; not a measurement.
{"formula": "Tl2V3Br8", "space_group": "C2/m", "property": "effective masses", "method": {"name": "r²SCAN+U+rVV10 without spin–orbit coupling or phonons, as the bare bands' conductivity masses, averaged over each edge's carriers at 300 K", "program": "The DFT code and BoltzTraP2 26.3.1"}, "notes": ["A carrier's mass is the harmonic mean over directions.", "The distance to the next band is the least at one k-point, among the states within 0.1 eV of the edge.", "A density-of-states mass is that of one band with both spins which would hold as many carriers.", "Spin–orbit coupling on its heavy atoms can change the masses markedly.", "The moments are held in their order, which a real crystal may have lost at 300 K. Another order, even of nearly the same energy, can halve or double a heavy mass.", "Values are capped at 50 mₑ. A heavier mass is only rough, and the interpolation's noise can make it far too light.", "These masses can depend strongly on the U, and with the same U two codes differed by a quarter in one of our tests. Real carriers in such a crystal may hop as small polarons, which are left out.", "Coordinates of k are in the reciprocal axes of the conventional cell.", "The remaining notes are on the crystal's structure and ground state.", "In our tests on five chlorides and bromides, the gap in r²SCAN with a U was up to 1.5 eV too narrow.", "With spin–orbit coupling a gap in r²SCAN+U+rVV10 is usually too narrow, so it needn't be nearer the real one than the gap without.", "r²SCAN+U+rVV10 can choose the wrong magnetic order, or give one to a crystal that really has none."], "caution": "Some of these results are doubtful; see the notes after them.", "structure": {"cell": {"a": 15.881, "b": 7.701, "c": 6.784, "beta": 106.47}, "sites": [["Tl", "4i", 0.2604, 0, 0.8337], ["V", "2a", 0, 0, 0], ["V", "4h", 0, 0.2538, 0.5], ["Br", "4i", 0.0971, 0, 0.3935], ["Br", "4i", 0.3954, 0, 0.5613], ["Br", "8j", 0.0946, 0.2412, 0.8898]], "relaxed_in": "r²SCAN+U+rVV10 (U = 1 eV on V)", "starting_structure": "a calculated one from the Alexandria database"}, "values": {"electron_mass_mₑ": 3.0, "electron_masses_by_direction_mₑ": {"along b": 2.1, "at 25° from [10−1]": 3.1, "at 20° from [101]": 4.7}, "electron_density_of_states_mass_mₑ": 3.7, "effective_density_of_conduction_states_at_300_K_per_cm3": 1.8e+20, "conduction_bottom_at": "zone-boundary point k = (0.5, 0.5, −0.5)", "distance_to_the_next_conduction_band_of_its_spin_eV": 0.01, "distance_to_the_conduction_bottom_of_the_other_spin_eV": 0.08, "hole_mass_mₑ": 7.9, "hole_masses_by_direction_mₑ": {"along b": 3.7, "along a": 12, "normal to the ab plane": "over 50"}, "hole_density_of_states_mass_mₑ": 7.8, "effective_density_of_valence_states_at_300_K_per_cm3": 5.5e+20, "valence_top_at": "near k = (0.97, 0.41, −0.35)", "distance_to_the_next_valence_band_of_its_spin_eV": 0.08, "distance_to_the_valence_top_of_the_other_spin_eV": 0.18}, "ground_state": {"method": "r²SCAN+U+rVV10", "program": "dft", "energy_above_hull_meV_per_atom": 58, "magnetic_order": "ferrimagnetic", "kind_of_order_is_decided_in_this_method": false}, "notes_on_the_results": {"notes": ["The valence band comes within 0.02 eV of its top at the zone-boundary point k = (0.5, 0.5, −0.5) too.", "Holes, whose edge lies at a point near k = (0.97, 0.41, −0.35): 3.66 mₑ along b, 11.6 along a and 55 normal to the ab plane, with a harmonic mean of 7.94. Their band comes within 0.02 eV of that edge at the zone-boundary point k = (0.5, 0.5, −0.5), where the gap counts as direct. Their density-of-states mass, that of one band with both spins which would hold as many carriers as all their valleys do, is 7.80 mₑ. At the edge's own wavevector, the next band of its spin lies 0.19 eV lower. Among the states within 0.1 eV of the edge, that vertical distance falls to about 0.08 eV. The other spin's edge lies about 0.18 eV lower.", "The remaining notes are on the crystal's structure and ground state.", "The magnetic order is undecided, since the lowest states are too close to rank with confidence.", "The gap depends on the order: in r²SCAN+U+rVV10 and on the same k-points, another state, with opposed spins and no net moment, has a gap that is 0.08 eV narrower.", "In its magnetic order, a distortion shifts atoms by up to 0.01 Å, which is averaged out in the structure that is given."], "on_the_method": {"known_error": "We have no test on magnets or on bands as narrow as its holes', whose masses depend strongly on the functional and the U, and whose real carriers often hop as small polarons."}}, "run_times": {"this_property": ["r²SCAN+U+rVV10 single point with band energies, 7 runs (13 atoms, 120 k-points, spin-polarised): from 38 s (bands at 1 k-point) to 3.2 min (bands at 320 k-points) on 16 vCPUs (Intel Xeon), summing to 11 min.", "BoltzTraP2, band interpolation and Boltzmann transport (13 atoms, 16 bands, 620 irreducible k-points): 24 s on 4 vCPUs (AMD EPYC).", "Together these used 2.9 vCPU-hours."]}}